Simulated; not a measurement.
{"formula": "Mg6Sn2Ge", "space_group": "P-3m1", "property": "spin–orbit splittings at the band edges", "method": {"name": "r²SCAN with spin–orbit coupling", "program": "dft", "known_error": "In our tests on 11 semiconductors with no atom heavier than tellurium, r²SCAN's split-off energies were typically 5% under the measured ones (in Carrier and Wei, arXiv:cond-mat/0403409), while its gaps are usually too narrow, and its spin splittings have had only one test against measurement (Sakano et al., arXiv:1205.3005)."}, "notes": ["The bands, and so the gap, were made self-consistent with spin–orbit coupling, with no atom moved.", "The crystal has an inversion, which with time reversal keeps every level twofold, so no band's spins are split.", "The remaining notes are on the crystal's structure and ground state.", "With spin–orbit coupling a gap in r²SCAN is usually too narrow, so it needn't be nearer the real one than the gap without."], "caution": "The crystal's structure or ground state is in some doubt; see the notes after the results.", "structure": {"cell": {"a": 4.695, "c": 11.47}, "sites": [["Mg", "2c", 0, 0, 0.24], ["Mg", "2d", "1/3", "2/3", 0.076], ["Mg", "2d", "1/3", "2/3", 0.5848], ["Sn", "2d", "1/3", "2/3", 0.3293], ["Ge", "1a", 0, 0, 0]], "relaxed_in": "r²SCAN", "starting_structure": "a calculated one from the Materials Project"}, "values": {"r²SCAN_gap_without_the_coupling_eV": 0.26, "r²SCAN_gap_with_the_coupling_eV": 0.11, "valence_top_at": "Γ", "conduction_bottom_at": "M", "valence_split_off_energy_eV": 0.42, "valence_spin_splitting_meV": 0, "valence_spin_splitting_coefficient_α_eV_Å": 0, "conduction_spin_splitting_meV": 0, "conduction_spin_splitting_coefficient_α_eV_Å": 0}, "ground_state": {"method": "r²SCAN", "program": "dft", "energy_above_hull_meV_per_atom": 14, "magnetic_order": "none"}, "notes_on_the_results": {"notes": ["Without the coupling, the valence edge at Γ has three levels within 119 meV. With it, the second pair of levels there lies 93 meV lower than the first, and the third 478 meV lower. That fits one threefold level which the crystal field has split, with a split-off energy of 420 meV, though the levels' orbitals weren't examined.", "Without the coupling, the conduction edge isn't a threefold level that lies clear of the other bands, so it gets no split-off energy.", "The remaining notes are on the crystal's structure and ground state.", "In r²SCAN, a gap as narrow as this crystal's is often half the real one, or less."]}, "run_times": {"this_property": ["r²SCAN+SOC single point with band energies (9 atoms, 72 k-points, with a search for the band edges over many further k-points): 7 s on 16 vCPUs (AMD EPYC)."]}}